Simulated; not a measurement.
{"material": "amorphous HfSiO₄", "defect": "Ni in place of Si", "method": "These results are calculated by density functional theory, in the hybrid HSE06 unless a key names another functional. The film is modelled by 6 periodic cells, with no surface, which were chosen from 8 for a low energy, a wide gap and few dangling bonds. First the learned potential PET-MAD-S 1.6 quenched them from the melt at about 70 K/ps, with springs to keep hot anions from pairing. r²SCAN then aged each by keeping whichever of over 100 local disturbances lowered it, and r²SCAN+rVV10 relaxed it to zero stress. Plain r²SCAN then relaxed its atoms once more. Each site is a random Si atom of a cell. The film only relaxes about the defect, and isn't melted or annealed with it, so an impurity that was there during growth may be bonded otherwise. Our plane-wave PAW DFT code relaxed each charge at fixed volume and spin, first in r²SCAN (500 eV) from distorted starts and from the neighbouring charges' structures, and then in HSE06 (450 eV) from the best of those, and at some sites also from the bond that two holes make in the cell with nothing added, at Γ. Spin–orbit coupling and zero-point motion are left out. Charged cells have Kumagai and Oba's correction, and vertical levels that of Gake et al., both in our own code, with the film's dielectric constants from perturbation theory in r²SCAN, at Γ in one to three of its cells. A carrier that is trapped away from the defect gets a point charge of its own, even in a neutral cell. Where such a neutral has one pair and no spin, the defect's point charge is shifted by the dipole of the ions' moves. With a distant carrier the correction is rough, and can be off by more than the error stated below.", "known_error": "In our tests, mostly on vacancies, H and main-group guests in oxides and nitrides, a site's thermodynamic level in HSE06 moved by 0.05 eV in VASP at the same structures (root mean square), by 0.2 in a cell four times as large, and by 0.2 with 60% more starts, which moved a mean of six sites by 0.1. Most hardly moved, and a few by 1 eV or more. Those starts moved HSE06's vertical levels by 0.4 eV, and formation energies in both HSE06 and r²SCAN by 0.2, apart from two sites in Si₃N₄. Where we compared them, HSE06's gaps of such cells lay from about 1.5 eV under measured ones (SiO₂ and AlN) to about 1 over (Nb₂O₅), so whether a level near an edge is in a real film's gap isn't settled.", "check_against_measurements": "In HSE06, eleven vertical levels in amorphous oxides were 0.9 eV from measured absorption, photoemission and detrapping energies (root mean square), which misses our bar of 0.6, though an absorption also has the attraction that these leave out. The error in a change was 1.2 eV, against 2.1 for predicting none. HSE06's thermodynamic levels in two silicate glasses failed against redox potentials in melts: under 80% of pairs were in order, and changes were worse than predicting none. A melt compensates each charge and these cells don't, and the errors follow the defect's charge, by about 1 eV for each unit.", "definitions": "A level is the Fermi level at which two relaxed charges are equal in energy, whatever barrier lies between them. A vertical level keeps the atoms of its first charge, and has no attraction between electron and hole. Each method's edges are its own highest filled and lowest empty levels of the same cell with nothing added. They can be tail states, and they and the film's own traps can lie on the miscoordinated atoms that a fast quench leaves. U is the level at which a charge gains an electron less that at which it loses one. It is given only at sites where every carrier is on or beside the defect, and the spin on the Ni changes in both steps with no bond between anions made or broken, so its mean needn't be the difference of the mean levels. A carrier counts as spread if under about half of it lies in a sphere of 15 atoms' volume. So small a cell can't hold a shallow, hydrogen-like state. A state with no unpaired electron is spin-restricted. Some vertical levels' final states were also tried with two unpaired electrons, of parallel or opposed spins, and the lowest that is on or beside the defect counts. Each method has its own state of each charge, which is the lowest that it found before any correction, except that one with a spread carrier has to be 0.7 eV lower to count, and one with a carrier trapped elsewhere 0.5 eV. Charges that weren't tried can be lower, as the film itself can trap further carriers. A bond is any contact within 0.45 Å of the covalent radii's sum that no third atom bridges at over 80°. But two cations, or two anions, that have two N or O neighbours in common count as bonded only if they share a filled orbital near the gap. Formation energies have the Fermi level at the method's own valence edge, and exchange atoms with fcc Ni and Si. They leave out what the glass itself gained, where undoing the defect shows a gain. If the Ni held all the change, its formal valence would be the charge plus 4. An atom's spin or share is that in its Voronoi cell. Where a state lists contacts between the film's cations, two that have an N or O neighbour in common appear only if they share a filled orbital near the gap. A real bond can be missing from that list.", "charges_tried": ["+1", "0", "−1", "−2", "−3"], "site": "1 of 6", "place_angstrom": [11.75, 9.94, 8.05], "bonds_of_the_Si_that_was_there_in_r2scan": "O at 1.66, O at 1.66, O at 1.71, O at 1.72, O at 1.93 Å", "the_host_cells_atoms_by_number_of_bonds_in_r2scan": {"Hf": {"5": 2, "6": 12, "7": 2, "8": 2}, "O": {"2": 36, "3": 31, "4": 5}, "Si": {"4": 17, "5": 1}}, "structure_before_relaxing_made_from_the_r2scan_host": {"lattice_angstrom": [[11.572, 0.355, 0.356], [0.357, 11.033, -0.283], [0.352, -0.285, 11.253]], "positions_angstrom": {"Hf1": [3.25, 3.2, 6.67], "Hf2": [8.77, 5.44, 6.01], "Hf3": [0.59, 6.2, 6.61], "Hf4": [2.67, 8.62, 6.15], "Hf5": [2.84, 6.57, 9.41], "Hf6": [0.67, 9.71, -0.12], "Hf7": [3.5, 2.41, 3.36], "Hf8": [0.32, 1.63, 1.77], "Hf9": [6.57, 3.13, 6.55], "Hf10": [3.47, 0.75, 0.31], "Hf11": [0.49, 3.52, 4.79], "Hf12": [5.27, 6.72, 6.67], "Hf13": [10.59, 7.65, 10.1], "Hf14": [1.68, 0.74, 9.2], "Hf15": [11.48, 4.37, 10.07], "Hf16": [1.31, 0.48, 5.88], "Hf17": [6.05, 4.79, 9.26], "Hf18": [9.54, 1.51, 6.75], "O19": [0.95, 11.45, 3.17], "O20": [2.25, 2.2, 5.0], "O21": [1.36, 9.3, 1.7], "O22": [9.23, 7.22, 6.86], "O23": [10.44, 0.63, 1.52], "O24": [2.72, 4.37, 1.02], "O25": [3.57, 7.61, -0.39], "O26": [12.03, 2.6, 9.55], "O27": [6.79, 7.86, 6.3], "O28": [2.51, 6.87, 7.48], "O29": [1.27, 7.74, 10.05], "O30": [8.77, 8.81, 4.76], "O31": [7.35, 1.3, 6.93], "O32": [4.82, 6.25, 8.56], "O33": [0.79, 5.78, 1.98], "O34": [4.19, 7.6, 5.08], "O35": [7.98, 6.93, 1.69], "O36": [8.7, 7.55, 10.51], "O37": [-0.24, 2.93, 3.08], "O38": [8.14, 6.01, 4.29], "O39": [10.87, 5.4, 5.78], "O40": [4.35, 8.7, 7.47], "O41": [11.38, 2.32, 6.17], "O42": [5.96, 10.83, 7.88], "O43": [2.33, 1.64, 7.45], "O44": [4.88, 3.63, 7.69], "O45": [1.59, -0.82, 7.57], "O46": [10.54, 9.04, 8.75], "O47": [7.94, 2.31, 10.97], "O48": [0.63, 8.27, 6.69], "O49": [7.37, 4.51, 2.29], "O50": [1.61, 0.21, 11.35], "O51": [9.88, 5.38, 2.55], "O52": [4.13, 5.16, 5.46], "O53": [1.75, 9.58, 4.54], "O54": [8.53, -0.8, 2.84], "O55": [9.13, 0.39, 5.13], "O56": [3.86, 10.68, 9.33], "O57": [8.26, 9.83, 7.06], "O58": [7.31, 3.33, 8.68], "O59": [2.26, 4.65, 9.83], "O60": [8.8, 3.46, 6.42], "O61": [4.78, 4.02, 10.45], "O62": [3.35, 6.24, 2.9], "O63": [3.01, 2.12, 10.37], "O64": [1.59, 4.37, 6.51], "O65": [11.44, 6.11, 8.83], "O66": [4.05, 9.95, 0.64], "O67": [9.31, 1.62, 8.73], "O68": [11.15, 5.99, 11.46], "O69": [11.04, 9.53, 3.81], "O70": [12.18, 10.65, 9.55], "O71": [4.76, 1.98, 5.74], "O72": [7.08, 1.96, 2.25], "O73": [11.33, 11.1, 6.94], "O74": [7.05, 5.64, 10.69], "O75": [2.15, 4.15, 3.54], "O76": [9.59, 4.01, 9.84], "O77": [5.38, 1.24, 0.36], "O78": [3.33, -0.32, 5.83], "O79": [6.33, 10.63, 5.29], "O80": [10.3, 9.41, 0.4], "O81": [6.86, 3.3, 4.59], "O82": [6.02, 8.14, 0.68], "O83": [4.99, 3.48, 2.77], "O84": [5.7, 8.91, 9.7], "O85": [4.37, 0.65, 3.6], "O86": [2.46, 1.77, 1.84], "O87": [7.9, 0.17, 0.53], "O88": [1.85, 6.72, 5.0], "O89": [11.48, 3.96, 0.87], "O90": [6.81, 5.27, 6.91], "Si91": [6.59, 3.31, 3.01], "Si92": [7.07, 10.86, 6.71], "Si93": [3.26, 3.67, 10.72], "Si94": [2.26, 5.2, 2.3], "Si95": [9.12, -0.37, 1.41], "Si96": [0.91, 9.81, 3.16], "Si97": [11.12, 5.43, 1.56], "Si98": [4.96, 9.76, 8.54], "Si99": [8.31, 8.41, 6.26], "Si100": [9.52, 10.05, 4.04], "Si101": [4.74, 8.7, -0.11], "Si102": [7.26, 7.19, 0.26], "Si103": [6.94, 1.49, 0.7], "Si104": [8.58, 2.77, 9.56], "Si105": [3.35, 6.29, 4.53], "Si106": [4.61, 0.39, 5.17], "Si107": [8.31, 5.74, 2.7], "Ni108": [11.75, 9.94, 8.05]}}, "gap_in_hse06_ev": 5.88, "gap_in_r2scan_ev": 4.72, "levels": [{"charges": "+1/0", "above_valence_edge_in_hse06_ev": null, "below_conduction_edge_in_hse06_ev": null, "notes_on_hse06": ["Here there is no value, as at charge +1 two holes may do better in the bond that they make in the cell with nothing added, which the search didn't settle."]}, {"charges": "0/−1", "above_valence_edge_in_hse06_ev": 1.42, "below_conduction_edge_in_hse06_ev": 4.46, "above_valence_edge_in_r2scan_ev": 1.15}, {"charges": "−1/−2", "above_valence_edge_in_hse06_ev": 2.87, "below_conduction_edge_in_hse06_ev": 3.01, "above_valence_edge_in_r2scan_ev": 2.58}, {"charges": "−2/−3", "above_valence_edge_in_hse06_ev": 5.96, "below_conduction_edge_in_hse06_ev": -0.08, "above_valence_edge_in_r2scan_ev": 5.01, "notes_on_hse06": ["Here it lies above the conduction edge, so charge −3 is at best metastable."]}], "vertical_levels": [{"from_charge": "0", "to_charge": "+1", "above_valence_edge_in_hse06_ev": -0.27, "below_conduction_edge_in_hse06_ev": 6.15, "notes_on_hse06": ["Here it lies within the valence band."]}, {"from_charge": "0", "to_charge": "−1", "above_valence_edge_in_hse06_ev": 2.47, "below_conduction_edge_in_hse06_ev": 3.41}, {"from_charge": "−1", "to_charge": "0", "above_valence_edge_in_hse06_ev": 0.42, "below_conduction_edge_in_hse06_ev": 5.46}, {"from_charge": "−1", "to_charge": "−2", "above_valence_edge_in_hse06_ev": 4.51, "below_conduction_edge_in_hse06_ev": 1.37}, {"from_charge": "−2", "to_charge": "−1", "above_valence_edge_in_hse06_ev": 1.38, "below_conduction_edge_in_hse06_ev": 4.5}, {"from_charge": "−2", "to_charge": "−3", "above_valence_edge_in_hse06_ev": 7.16, "below_conduction_edge_in_hse06_ev": -1.28, "notes_on_hse06": ["Here it lies within the conduction band."]}, {"from_charge": "−3", "to_charge": "−2", "above_valence_edge_in_hse06_ev": 4.62, "below_conduction_edge_in_hse06_ev": 1.26}], "u_by_charge_in_hse06_ev": {"−1": 1.44, "−2": 3.09}, "states_in_hse06": [{"charge": "+1", "unpaired_electrons": 1, "carriers": "on or beside the defect", "lowest_of_the_charges_tried_at_fermi_levels": "unknown, as one charge has no reliable energy", "bonds_of_the_added_Ni": "O at 1.78, O at 1.81, O at 1.83, O at 1.85, O at 1.94 Å", "atoms_with_most_spin": [{"atom": "O73", "spin": 0.93, "from_the_added_atom_angstrom": 1.9, "bonds": "Ni at 1.94, Hf at 2.15, Hf at 2.32 Å"}, {"atom": "Ni108", "spin": 0.93}, {"atom": "O46", "spin": -0.91, "from_the_added_atom_angstrom": 1.8, "bonds": "Ni at 1.78, Hf at 2.16 Å"}], "other_minima": [{"uncorrected_energy_over_this_in_hse06_ev": 0.0, "unpaired_electrons": 3}, {"uncorrected_energy_over_this_in_hse06_ev": 0.17, "unpaired_electrons": 1}, {"uncorrected_energy_over_this_in_hse06_ev": 0.19, "unpaired_electrons": 3}, {"uncorrected_energy_over_this_in_hse06_ev": 0.25, "unpaired_electrons": 5}, {"uncorrected_energy_over_this_in_hse06_ev": 0.71, "unpaired_electrons": 5}], "unpaired_electrons_tried_in_either_method": [1, 3, 5], "starts": {"HSE06": 11, "r²SCAN": 18}, "largest_force_ev_per_angstrom": 0.021, "relaxed_positions_of_atoms_that_moved_over_0.15_angstrom": {"Hf13": [10.66, 7.5, 10.33], "O28": [2.37, 6.95, 7.55], "O48": [0.46, 8.2, 6.5], "O70": [12.11, 10.75, 9.67], "O73": [11.31, 11.11, 6.76], "Ni108": [11.85, 9.85, 8.13]}}, {"charge": "0", "unpaired_electrons": 2, "carriers": "on or beside the defect", "lowest_of_the_charges_tried_at_fermi_levels": "unknown, as one charge has no reliable energy", "formation_energy_in_r2scan_ev": 7.17, "bonds_of_the_added_Ni": "O at 1.74, O at 1.77, O at 1.78, O at 1.89, O at 1.93 Å", "atoms_with_most_spin": [{"atom": "Ni108", "spin": 1.32}, {"atom": "O73", "spin": 0.25, "from_the_added_atom_angstrom": 1.9, "bonds": "Ni at 1.89, Hf at 2.06, Hf at 2.09 Å"}, {"atom": "O48", "spin": 0.18, "from_the_added_atom_angstrom": 1.8, "bonds": "Ni at 1.77, Hf at 2.07, Hf at 2.17 Å"}, {"atom": "O70", "spin": 0.13, "from_the_added_atom_angstrom": 1.8, "bonds": "Ni at 1.78, Hf at 2.09, Hf at 2.16 Å"}], "other_minima": [{"uncorrected_energy_over_this_in_hse06_ev": 0.02, "unpaired_electrons": 0}, {"uncorrected_energy_over_this_in_hse06_ev": 0.05, "unpaired_electrons": 0}, {"uncorrected_energy_over_this_in_hse06_ev": 0.17, "unpaired_electrons": 4}], "unpaired_electrons_tried_in_either_method": [0, 2, 4], "starts": {"HSE06": 6, "r²SCAN": 13}, "largest_force_ev_per_angstrom": 0.026, "relaxed_positions_of_atoms_that_moved_over_0.15_angstrom": {"O28": [2.37, 6.99, 7.54], "O48": [0.53, 8.28, 6.51], "O73": [11.45, 11.28, 6.82]}}, {"charge": "−1", "unpaired_electrons": 1, "carriers": "on or beside the defect", "lowest_of_the_charges_tried_at_fermi_levels": "unknown, as one charge has no reliable energy", "formation_energy_in_r2scan_ev": 8.33, "correction_included_in_hse06_ev": 0.11, "bonds_of_the_added_Ni": "O at 1.80, O at 1.80, O at 1.86, O at 1.93, O at 1.94 Å", "atoms_with_most_spin": [{"atom": "Ni108", "spin": 0.9}], "other_minima": [{"uncorrected_energy_over_this_in_hse06_ev": 0.3, "unpaired_electrons": 3}], "unpaired_electrons_tried_in_either_method": [1, 3], "starts": {"HSE06": 4, "r²SCAN": 16}, "largest_force_ev_per_angstrom": 0.039, "relaxed_positions_of_atoms_that_moved_over_0.15_angstrom": {"Hf3": [0.35, 6.47, 6.77], "Hf11": [0.57, 3.7, 4.87], "Hf13": [10.72, 7.46, 10.29], "O28": [2.19, 7.13, 7.62], "O29": [1.27, 7.64, 10.29], "O32": [4.66, 6.18, 8.43], "O37": [-0.03, 3.05, 3.06], "O41": [11.38, 2.49, 6.11], "O46": [10.99, 8.32, 8.55], "O48": [0.48, 8.41, 6.14], "O53": [1.89, 9.67, 4.43], "O65": [11.45, 5.91, 8.95], "O68": [11.15, 5.85, 11.56], "O73": [11.51, 11.34, 6.84], "O75": [2.29, 4.22, 3.61], "Si97": [11.12, 5.27, 1.66], "Ni108": [11.84, 9.79, 7.96]}}, {"charge": "−2", "unpaired_electrons": 2, "carriers": "on or beside the defect", "lowest_of_the_charges_tried_at_fermi_levels": "unknown, as one charge has no reliable energy", "formation_energy_in_r2scan_ev": 10.91, "correction_included_in_hse06_ev": 0.52, "bonds_of_the_added_Ni": "O at 1.91, O at 1.95, O at 2.03, O at 2.05, O at 2.06 Å", "atoms_with_most_spin": [{"atom": "Ni108", "spin": 1.73}], "other_minima": [{"uncorrected_energy_over_this_in_hse06_ev": 0.24, "unpaired_electrons": 2}], "unpaired_electrons_tried_in_either_method": [0, 2], "starts": {"HSE06": 2, "r²SCAN": 22}, "largest_force_ev_per_angstrom": 0.034, "relaxed_positions_of_atoms_that_moved_over_0.15_angstrom": {"Hf3": [0.42, 6.42, 6.8], "Hf4": [2.59, 8.83, 6.18], "Hf11": [0.66, 3.86, 4.86], "Hf12": [5.16, 6.74, 6.57], "Hf13": [10.76, 7.48, 10.26], "Hf14": [1.61, 0.62, 9.26], "Hf15": [11.51, 4.23, 10.15], "Hf16": [1.25, 0.66, 5.92], "Hf18": [9.61, 1.65, 6.63], "O19": [0.84, 11.58, 3.27], "O20": [2.27, 2.35, 5.06], "O21": [1.36, 9.44, 1.79], "O22": [8.98, 7.24, 6.83], "O27": [6.62, 7.91, 6.05], "O28": [2.3, 7.07, 7.56], "O29": [1.3, 7.65, 10.28], "O32": [4.67, 6.17, 8.43], "O34": [3.81, 7.51, 5.14], "O37": [-0.03, 3.11, 3.12], "O39": [10.77, 5.47, 5.95], "O41": [11.38, 2.62, 6.14], "O46": [10.94, 8.19, 8.47], "O47": [7.86, 2.21, 10.83], "O48": [0.67, 8.22, 6.03], "O53": [1.88, 9.79, 4.49], "O55": [9.02, 0.49, 5.09], "O60": [8.7, 3.52, 6.32], "O64": [1.6, 4.34, 6.77], "O65": [11.58, 5.91, 9.03], "O68": [11.16, 5.84, 11.57], "O70": [12.11, 10.62, 9.74], "O73": [11.41, 11.33, 6.65], "O74": [7.04, 5.73, 10.53], "O75": [2.36, 4.09, 3.45], "O88": [1.57, 6.0, 4.92], "Si97": [11.14, 5.28, 1.67], "Si99": [8.14, 8.44, 6.17], "Si105": [3.14, 6.11, 4.56], "Ni108": [11.66, 9.86, 7.89]}}, {"charge": "−3", "unpaired_electrons": 1, "carriers": "on or beside the defect", "lowest_of_the_charges_tried_at_fermi_levels": "unknown, as one charge has no reliable energy", "formation_energy_in_r2scan_ev": 15.92, "correction_included_in_hse06_ev": 1.26, "bonds_of_the_added_Ni": "O at 1.92, O at 1.95, O at 2.10, O at 2.29 Å", "atoms_with_most_spin": [{"atom": "Ni108", "spin": 0.95}], "other_minima": [{"uncorrected_energy_over_this_in_hse06_ev": 0.29, "unpaired_electrons": 3, "carriers": "some trapped elsewhere in the film"}], "unpaired_electrons_tried_in_either_method": [1, 3], "starts": {"HSE06": 2, "r²SCAN": 23}, "largest_force_ev_per_angstrom": 0.027, "relaxed_positions_of_atoms_that_moved_over_0.15_angstrom": {"Hf3": [0.33, 6.33, 6.85], "Hf4": [2.34, 8.76, 6.31], "Hf5": [2.72, 6.48, 9.43], "Hf7": [3.64, 2.45, 3.48], "Hf8": [0.39, 1.66, 1.9], "Hf11": [0.65, 3.86, 4.86], "Hf12": [5.08, 6.79, 6.57], "Hf13": [10.76, 7.45, 10.29], "Hf14": [1.61, 0.57, 9.26], "Hf15": [11.49, 4.17, 10.21], "Hf16": [1.32, 0.67, 5.95], "Hf17": [6.02, 4.82, 9.1], "Hf18": [9.67, 1.63, 6.67], "O19": [0.88, 11.57, 3.31], "O20": [2.28, 2.4, 5.07], "O21": [1.37, 9.42, 1.83], "O22": [8.9, 7.2, 6.82], "O24": [2.88, 4.48, 0.94], "O25": [3.63, 7.49, -0.48], "O26": [11.95, 2.42, 9.67], "O27": [6.56, 7.92, 6.02], "O28": [2.19, 7.04, 7.61], "O29": [1.28, 7.6, 10.35], "O32": [4.6, 6.14, 8.41], "O34": [3.68, 7.54, 5.2], "O37": [-0.06, 3.1, 3.14], "O38": [8.01, 6.06, 4.19], "O39": [10.71, 5.42, 5.97], "O41": [11.39, 2.63, 6.16], "O43": [2.3, 1.72, 7.58], "O45": [1.74, -0.63, 7.61], "O46": [10.86, 8.03, 8.49], "O47": [7.83, 2.19, 10.84], "O48": [0.51, 8.09, 5.98], "O53": [1.82, 9.73, 4.57], "O55": [9.01, 0.48, 5.13], "O57": [8.08, 9.77, 7.09], "O59": [2.36, 4.51, 9.81], "O61": [4.93, 3.92, 10.39], "O63": [3.11, 2.05, 10.49], "O64": [1.58, 4.36, 6.79], "O65": [11.62, 5.84, 9.12], "O68": [11.1, 5.8, 11.61], "O70": [12.18, 10.54, 9.76], "O71": [4.78, 2.09, 5.56], "O73": [11.48, 11.35, 6.67], "O74": [7.03, 5.74, 10.51], "O75": [2.34, 4.09, 3.41], "O76": [9.57, 3.94, 10.0], "O78": [3.34, -0.12, 5.8], "O86": [2.52, 1.75, 1.98], "O88": [1.51, 5.95, 4.9], "O89": [11.5, 3.83, 1.0], "Si93": [3.41, 3.6, 10.71], "Si96": [0.89, 9.92, 3.27], "Si97": [11.13, 5.28, 1.71], "Si99": [8.09, 8.42, 6.16], "Si105": [3.07, 6.14, 4.58], "Ni108": [11.32, 9.76, 7.79]}}]}